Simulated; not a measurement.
{"formula": "PdAsO4", "space_group": "Cm", "property": "magnetic moments under pressure", "method": {"name": "r²SCAN, from cells of slightly less and more volume with the shape and atoms relaxed, at 0 K", "program": "dft", "known_error": "In our tests of r²SCAN on three strongly magnetic metals, the net moment's fall with pressure was within 12% of the measured one in two of them, but three times too small in YFe₂, and in 29 crystals whose d ln m/d ln V was 1 or more, another meta-GGA found no magnetic order in half, and typically differed by a factor of two in the rest."}, "notes": ["The remaining notes are on the crystal's structure and ground state.", "Without a U, r²SCAN can turn an insulating oxide or halide with moments into a metal.", "r²SCAN can give a metal moments that are too large, or that the real one lacks, and can choose the wrong order."], "caution": "Some of these results are doubtful; see the notes after them.", "values": {"log_moment_slope_with_log_volume": -3.87, "hydrostatic_bulk_modulus_GPa": 107}, "structure": {"cell": {"a": 8.878, "b": 6.416, "c": 5.896, "beta": 128.17}, "sites": [["Pd", "2a", 0, 0, 0], ["Pd", "2a", 0.4943, 0, 0.2449], ["As", "2a", 0.0525, 0, 0.542], ["As", "2a", 0.5106, 0, 0.7398], ["O", "2a", 0.3038, 0, 0.7757], ["O", "2a", 0.3306, 0, 0.3609], ["O", "2a", 0.6542, 0, 0.1125], ["O", "2a", 0.6892, 0, 0.6889], ["O", "4b", 0.0052, 0.186, 0.7249], ["O", "4b", 0.4981, 0.3169, 0.2683]], "relaxed_in": "r²SCAN", "starting_structure": "a calculated one from the Open Quantum Materials Database"}, "ground_state": {"method": "r²SCAN", "program": "dft", "energy_above_hull_meV_per_atom": 90, "magnetic_order": "antiferromagnetic"}, "notes_on_the_results": {"notes": ["With 2% less and more volume (steps of 0.02 in ln V), and the shape and atoms relaxed, in the same magnetic order, the pressure changes by +2.30 and −2.00 GPa, which is a bulk modulus of 107 GPa. Each 1% of volume changes a by 0.46%, b by 0.15% and c by 0.04%, and the angles too.", "The integral of the spin density's size, which is 0.10 μB per atom, changes by +5.98% when squeezed and by −9.49% when stretched, so d ln m/d ln V is −3.87.", "In this method a strain lowers the structure's energy, so it is mechanically unstable, and these results are for it with its symmetry kept.", "The remaining notes are on the crystal's structure and ground state.", "The crystal's relaxation began in space group I4_1md with 12 atoms in the primitive cell, and didn't keep that symmetry.", "Against the structure on which the magnetic orders were first compared, the lowest one's relaxation strains the crystal by up to 8.5% and shifts atoms by up to 0.32 Å."]}, "run_times": {"this_property": ["r²SCAN relaxation in a fixed cell, 9 runs (24 atoms, 384 k-points, spin-polarised): from 2.6 min (5 steps) to 5.8 min (7 steps) on 16 vCPUs (Intel Xeon), summing to 32 min."]}}